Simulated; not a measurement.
{"formula": "BaCe2FeS5", "space_group": "I4/mcm", "property": "a calculation that gave no result", "of": {"calculation": "the electrons' response", "settings": {"functional": "hse06"}}, "method": {"name": "the electrons' response in HSE06, for the crystal as relaxed in r²SCAN", "program": "dft"}, "notes": ["The remaining notes are on the crystal's structure and ground state.", "r²SCAN leaves the 4f electron of trivalent Ce at the Fermi level, which can make an insulator a metal. A partly filled 4f shell has several states in r²SCAN, and a calculation can end in one that is up to 0.1 eV per atom above the lowest.", "Beside the open 4f shell of trivalent Ce, Eu or Yb, the gap in r²SCAN usually opens at the 4f levels, and was 4 to 8 times too narrow in our tests on five oxides.", "r²SCAN can choose the wrong magnetic order, or give one to a crystal that really has none."], "caution": "The crystal's structure or ground state is in some doubt; see the notes after the results.", "structure": {"cell": {"a": 7.925, "c": 13.558}, "sites": [["Ba", "4a", 0, 0, 0.25], ["Ce", "8h", 0.1622, 0.6622, 0], ["Fe", "4b", 0, 0.5, 0.25], ["S", "4c", 0, 0, 0], ["S", "16l", 0.149, 0.649, 0.3638]], "relaxed_in": "r²SCAN", "starting_structure": "a calculated one from the Materials Project"}, "ground_state": {"method": "r²SCAN", "program": "dft", "energy_above_hull_meV_per_atom": 6, "magnetic_order": "ferromagnetic", "kind_of_order_is_decided_in_this_method": false}, "notes_on_the_results": {"notes": ["The electrons, or their response, did not reach self-consistency.", "The remaining notes are on the crystal's structure and ground state.", "The magnetic order is undecided, since an order that lay near or below parallel spins in rougher runs has no final run on this structure.", "A distortion to a lower symmetry shifts atoms by up to 0.05 Å, which is averaged out in the structure that is given."]}, "run_times": {"this_calculation": ["HSE06 single point, with its SCF unconverged (18 atoms, 24 k-points, spin-polarised): 97 s on 16 vCPUs (AMD EPYC).", "HSE06 single point (18 atoms, 24 k-points, spin-polarised): 88 min on 16 vCPUs (AMD EPYC).", "HSE06 DFPT permittivity and Born charges with their ground state, stopped by an error, 2 runs (18 atoms, 24 k-points, spin-polarised): 63 min to 2.6 h each on 32 vCPUs (AMD EPYC).", "Together these used 140 vCPU-hours."]}}